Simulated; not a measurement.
{"formula": "Li5Mg7", "space_group": "C2/m", "property": "optical response and colour of a metal", "method": {"name": "r²SCAN", "program": "dft", "known_error": "In our tests on 21 metals, its reflectance near 633 nm missed the measured one by 4 percentage points in the median, but by 19 to 28 in copper, TiN and AuAl₂, and in an earlier test by 38 in VN."}, "notes": ["The spectrum is that of independent particles, without local fields or spin–orbit coupling. The free electrons' damping isn't calculated, but taken as 0.1 eV. The transitions between bands are smeared by 0.1 eV, and their lifetimes, which would smooth peaks and dips, are left out.", "A reflectance is a flat surface's at normal incidence, and the colour is that of its mirror reflection in daylight. They and ε are means over polarisations. The film is free-standing and has that mean ε, and the sunlight is AM1.5G. The sphere is far smaller than the wavelength, and a value for a range is a mean over photon energy.", "The lowest plasmon is taken as the first energy at which ε₁ rises through zero with an ε₂ under 2, or under 5 if that zero is sharp. The strongest peak of energy loss can lie far higher. Over 8 eV ε₁ often grazes zero, so the plasmon can be many eV wide, and another zero could have counted. Its energy hasn't been tested against measurement."], "values": {"unscreened_plasma_energy_of_free_electrons_eV": 5.78, "least_unscreened_plasma_energy_over_polarisations_eV": 5.53, "polarisation_of_plasmon_and_onset": "none, as they are those of the mean ε", "lowest_plasmon_eV": 10.17, "interband_onset_eV": null, "reflectance_percent": {"450 nm": 82, "550 nm": 80, "633 nm": 77, "650 nm": 76}, "permittivity_at_633_nm": {"ε1": -23, "ε2": 24}, "interband_ε2": {"0.5 eV": 54, "0.75 eV": 15, "1 eV": 6.9, "1.25 eV": 7.4, "1.5 eV": 24, "2 eV": 21, "3 eV": 4.1, "5 eV": 0.7}, "plasmonic_quality_−ε1/ε2_at_633_nm": 0.97, "colour_CIELAB": {"L*": 91, "a*": -1, "b*": -2, "C*": 2}, "sunlight_absorbed_by_an_opaque_piece_percent": 23, "daylight_through_a_10_nm_film_percent": 21, "width_of_hyperbolic_range_eV": 0.0, "absorption_of_a_small_sphere_in_water_um2_per_um3": {"400 to 700 nm": 10, "700 to 1350 nm": 5.2}, "mean_interband_ε2_from_800_to_2500_nm": 16}, "structure": {"cell": {"a": 10.488, "b": 4.899, "c": 10.38, "beta": 109.96}, "sites": [["Li", "2a", 0, 0, 0], ["Li", "4i", 0.1681, 0, 0.4864], ["Li", "4i", 0.247, 0, 0.2431], ["Mg", "2d", 0, 0.5, 0.5], ["Mg", "4i", 0.0888, 0, 0.7469], ["Mg", "4i", 0.3416, 0, 0.008], ["Mg", "4i", 0.4029, 0, 0.7413]], "relaxed_in": "r²SCAN", "starting_structure": "a calculated one from the Alexandria database"}, "ground_state": {"method": "r²SCAN", "program": "dft", "energy_above_hull_meV_per_atom": 7, "magnetic_order": "none"}, "notes_on_the_results": {"notes": ["The free electrons' plasma energy is 5.78 eV (6.0 along b, 5.8 perpendicular to the ab plane and 5.5 along a). The mean ε₁ first rises through zero at 1.40 eV, but with an ε₂ of 16 that is too damped to count as a plasmon. The lowest zero that is sharp, or has little loss, is the plasmon at 10.17 eV.", "Up to 8 eV, the mean ε₂ of the transitions between bands has a local peak of 37 at 1.7 eV. It is already over 1 at 0.3 eV, the lowest energy that is looked at, so no onset is given. But it falls under 1 higher up. Counting only energies below 5 eV, it stays there longest from 4.41 eV, and that stretch lasts up to 20 eV, as far as is looked. A clear window, in which it stays under 1 just above the plasmon, is looked for only where the plasmon lies under 5 eV.", "Between 0.5 and 5 eV, a small sphere of it in water absorbs with its most prominent peak at 4.89 eV, where its cross-section for each volume is 656 μm² per μm³ and ε is −3.4 + 0.75i. The sphere's plasmon needs ε₁ near −3.5 and a small ε₂.", "From 1.47 eV to 1.68 eV, ε₁ is negative for one polarisation and positive for another. But to count as hyperbolic it has to be larger in size than ε₂ in both, and no such range is 0.05 eV wide. Within that stretch it comes nearest at 1.60 eV, where ε is −8.1 + 36i at 7° from c and 6.2 + 30i along b."]}, "run_times": {"this_property": ["r²SCAN single point with independent-particle optics (12 atoms, 240 k-points, 120-point k-mesh for the optics, 116 bands, k·p interpolation between the k-points): 21 s on 16 vCPUs (Intel Xeon)."]}}